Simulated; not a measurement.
{"formula": "Sr2MnGaO5", "space_group": "Ima2", "property": "lattice thermal conductivity", "of": {"temperature_K": 300}, "method": {"name": "the phonons' Boltzmann equation with three-phonon, four-phonon and isotope scattering but none by spins, and wave-like tunnelling between branches, on forces from r²SCAN+U", "program": "The DFT code, phono3py 4.13 and FourPhonon 1.3, with our own scripts for the force constants", "known_error": "In our test of r²SCAN near 300 K on 44 crystals that are bonded in three dimensions, it lay typically 13% above single crystals' measured values and 50% above polycrystals', and one in ten was off by a factor of 2. None of those was a metal or a magnet, or held hydrogen."}, "notes": ["The conductivity is a mean over directions, for the perfect lattice as it is at 0 K, whether or not that survives to this temperature.", "The force constants were fitted to the forces in 78 randomly displaced supercells, with Born charges found by perturbation theory with PBEsol+U, on the crystal as relaxed in that, with a U of 3.9 eV on Mn.", "The forces are those of the antiferromagnetic state that was calculated, at 0 K. Heat that the spins carry is left out, and so is their scattering of phonons. That scattering would lower the lattice's part, above all where the spins are disordered. In our test at 300 K, MnF₂, MnO and MnTe, and NiO and Fe₂O₃ with a U, came out at 0.7 to 1.4 times their measured conductivities, but Cr₂O₃ at 3.4 times.", "The strongest bonds set the cubic forces' share, which says little of a loosely held atom.", "The carriers' medians are weighted by the heat that each mode carries, and that of the free path needn't be the product of the other two. These medians follow whichever modes still carry the heat, so more scattering can raise them.", "Branches are counted from the lowest at each wavevector.", "The phonons' mesh has 378 wavevectors, and a listed mode's share of the heat is that of all its equivalent wavevectors together. The modes nearest Γ also stand for the longer waves that the mesh misses, so their shares, and those of the lowest frequencies, depend on the mesh.", "Tunnelling between branches is in the conductivity, and is left out of the shares of the heat and of the medians.", "The grains' walls are taken to scatter every phonon. The values by axis within one grain have the bulk crystal's tunnelling.", "An element's sites are numbered in the order in which the structure lists them.", "The heat capacity and the diffusivity too are the vibrations' alone.", "Wavevectors q are in the reciprocal axes of the conventional cell.", "The remaining notes are on the crystal's structure and ground state.", "In our tests on oxides, the gap in r²SCAN with a U missed measured ones by 0.5 eV on average, and was about as often too wide as too narrow.", "r²SCAN+U can choose the wrong magnetic order, or give one to a crystal that really has none."], "caution": "The crystal's structure or ground state is in some doubt; see the notes after the results.", "structure": {"cell": {"a": 16.33, "b": 5.498, "c": 5.355}, "sites": [["Sr", "8c", 0.1122, 0.0134, 0], ["Mn", "4a", 0, 0, 0.5027], ["Ga", "4b", 0.25, 0.5695, 0.9601], ["O", "4b", 0.25, 0.6222, 0.6119], ["O", "8c", 0.0049, 0.7484, 0.7517], ["O", "8c", 0.1457, 0.0423, 0.5196]], "relaxed_in": "r²SCAN+U (U = 1.7 eV on Mn)", "starting_structure": "a measured one from the Crystallography Open Database"}, "values": {"conductivity_W_per_m_K": 3.6, "conductivity_by_axis_W_per_m_K": {"a": 3.0, "b": 3.5, "c": 4.3}, "isotopically_pure_conductivity_W_per_m_K": 3.6, "conductivity_in_100_nm_grains_W_per_m_K": 2.7, "conductivity_by_axis_within_one_100_nm_grain_W_per_m_K": {"a": 2.3, "b": 2.7, "c": 3.2}, "frequency_below_which_heat_is_carried_in_100_nm_grains_cm-1": {"50%": 79, "90%": 354}, "percent_of_heat_by_the_lowest_three_branches_in_100_nm_grains": 55, "lattice_thermal_diffusivity_mm2_per_s": 1.4, "isochoric_heat_capacity_MJ_per_m3_K": 2.51, "heat_carriers": {"median_free_path_nm": 27, "median_speed_km_per_s": 3.2, "median_lifetime_ps": 9.1, "percent_of_heat_capacity_that_carries_half_the_heat": 0.59}, "frequency_below_which_heat_is_carried_cm-1": {"50%": 60, "90%": 303}, "percent_of_heat_by_frequency_cm-1": {"0 to 50": 42, "50 to 100": 29, "100 to 150": 9, "150 to 200": 3, "200 to 250": 4, "250 to 300": 3, "300 to 350": 2, "350 to 400": 3, "400 to 450": 1, "over 450": 4}, "percent_of_heat_by_branch": {"1": 16, "2": 32, "3": 19, "4": 4, "5": 2, "6": 1, "7 to 54": 26}, "modes_that_carry_the_most_heat": [{"branch": 2, "at": "q = (0, 0, 1/9)", "equivalent_wavevectors": 2, "frequency_cm-1": 24, "speed_km_per_s": 3.5, "lifetime_ps": 68, "percent_of_heat": 4.0}, {"branch": 2, "at": "q = (0, 1/7, 0)", "equivalent_wavevectors": 2, "frequency_cm-1": 31, "speed_km_per_s": 3.4, "lifetime_ps": 48, "percent_of_heat": 3.7}, {"branch": 3, "at": "q = (1/3, 0, 1/9)", "equivalent_wavevectors": 4, "frequency_cm-1": 61, "speed_km_per_s": 5.9, "lifetime_ps": 11, "percent_of_heat": 3.4}, {"branch": 3, "at": "q = (0, 0, 1/9)", "equivalent_wavevectors": 2, "frequency_cm-1": 45, "speed_km_per_s": 6.2, "lifetime_ps": 18, "percent_of_heat": 3.3}, {"branch": 3, "at": "q = (0, 1/7, 1/9)", "equivalent_wavevectors": 4, "frequency_cm-1": 64, "speed_km_per_s": 5.1, "lifetime_ps": 11, "percent_of_heat": 2.8}, {"branch": 2, "at": "q = (1/3, 1/7, 0)", "equivalent_wavevectors": 4, "frequency_cm-1": 39, "speed_km_per_s": 3.4, "lifetime_ps": 24, "percent_of_heat": 2.7}, {"branch": 1, "at": "q = (1/3, 0, 0)", "equivalent_wavevectors": 2, "frequency_cm-1": 24, "speed_km_per_s": 3.5, "lifetime_ps": 46, "percent_of_heat": 2.7}, {"branch": 2, "at": "q = (1/3, 0, 1/9)", "equivalent_wavevectors": 4, "frequency_cm-1": 35, "speed_km_per_s": 3.5, "lifetime_ps": 25, "percent_of_heat": 2.7}], "heat_capacity_weighted_anharmonic_linewidth_percent_of_frequency": 2.7, "cubic_forces_at_classical_thermal_displacements_percent_of_harmonic": 17, "four_phonon_percent_of_heat_carrying_phonons_scattering": 13, "tunnelling_percent_of_conductivity": 14}, "ground_state": {"method": "r²SCAN+U", "program": "dft", "energy_above_hull_meV_per_atom": 0, "magnetic_order": "antiferromagnetic"}, "notes_on_the_results": {"notes": ["The conductivity would be 17% higher without four-phonon scattering, and unchanged in the relaxation-time approximation.", "Our own correction for the longest sound waves, which phono3py's mesh samples poorly, gives 15% of the conductivity.", "Tunnelling isn't calculated again for the mean values without four-phonon scattering, with one isotope of each element and in grains, but is held at 0.50 W/(m K).", "By the fitted force constants, the lowest optical mode at Γ is 113 cm⁻¹, with 44% of its kinetic energy on Ga, 27% on Sr and 25% on O (13% on O1); and the lowest mode of the waves that double the cell, at q = (1/2, 1/2, 0), is 59 cm⁻¹, with 60% of its kinetic energy on Sr, 18% on Mn and 16% on O (10% on O3).", "A separate calculation of its harmonic spectrum, by frozen waves, found no imaginary mode at its own wavevectors.", "The remaining notes are on the crystal's structure and ground state.", "Against the structure on which the magnetic orders were first compared, the lowest one's relaxation strains the crystal by up to 2.2% and shifts atoms by up to 0.06 Å."]}, "run_times": {"this_property": ["Drawing of randomly displaced supercells: 2 s on 4 vCPUs (AMD EPYC).", "r²SCAN+U single point, 82 runs (spin-polarised): from 17 s (54 atoms, 6 k-points) to 93 s (90 atoms, 12 k-points) on 16 vCPUs (AMD EPYC), summing to 62 min.", "PBEsol+U single point, 4 runs (18 atoms, spin-polarised): from 11 s (24 k-points, light settings) to 20 s (36 k-points) on 4 vCPUs (AMD EPYC), summing to 60 s.", "PBEsol+U single point (18 atoms, 147 k-points, spin-polarised): 14 s on 16 vCPUs (AMD EPYC).", "PBEsol+U search for the lowest filling of the orbitals, 2 runs (18 atoms, 9 k-points, spin-polarised, light settings): 7 s each on 4 vCPUs (AMD EPYC).", "PBEsol+U relaxation (18 atoms, 36 k-points, spin-polarised, 6 steps): 11 s on 16 vCPUs (AMD EPYC).", "PBEsol+U single point with band energies, 2 runs (18 atoms, 147 k-points, spin-polarised): 19 s (bands at 6 k-points) and 31 s (bands at 88 k-points) on 16 vCPUs (AMD EPYC).", "PBEsol+U DFPT permittivity and Born charges with their ground state (18 atoms, 120 k-points, 480-point k-mesh for the field's response in a reduced basis, spin-polarised): 10 min on 16 vCPUs (AMD EPYC).", "phono3py and FourPhonon, phonon Boltzmann transport with three-phonon scattering and randomly sampled four-phonon processes, after a fit of force constants to given forces (18 atoms, 378 three-phonon q-points): 5.2 min on 16 vCPUs (AMD EPYC).", "Together these used 21 vCPU-hours."]}}